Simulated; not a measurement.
{"formula": "LaSbO", "space_group": "C2/m", "property": "Bader charges", "method": {"name": "r²SCAN, with Bader's analysis of the density", "program": "our DFT code", "known_error": "In our tests on over 100 crystals, our DFT code's and VASP's mean charges of an element differed by 0.01 e in the median, and by about 0.3 e at most, in perchlorates, where our DFT code's match a calculation with all the electrons."}, "notes": ["A Bader charge is not an oxidation state: in a salt it's usually smaller, and in an alloy it also counts how the atoms share the space.", "Our own script averages the atoms' charges, and gives any maximum of the density on a bond between two like atoms of a non-metal or metalloid to those atoms.", "Electrons between the atoms, as in an electride, count as an atom's unless the density has a maximum there.", "The values leave out spin–orbit coupling."], "caution": "The crystal's structure or ground state is in some doubt; see the notes after the results.", "structure": {"cell": {"a": 6.008, "b": 5.99, "c": 7.946, "beta": 91.96}, "sites": [["La", "4i", 0.244, 0, 0.8568], ["Sb", "4i", 0.2685, 0, 0.4447], ["O", "4g", 0, 0.2497, 0]], "relaxed_in": "r²SCAN", "starting_structure": "a calculated one from the Alexandria database"}, "values": {"mean_charges_e": {"La": 1.97, "Sb": -0.6, "O": -1.38}, "mean_basin_volumes_Å3": {"La": 21.1, "Sb": 35.4, "O": 14.9}}, "ground_state": {"method": "r²SCAN", "program": "our DFT code", "energy_above_hull_meV_per_atom": 7, "magnetic_order": "none"}, "notes_on_the_results": {"notes": ["The remaining notes are on the crystal's structure and ground state.", "The ground state's bands, in r²SCAN, touch or overlap only slightly, and that functional can close a real gap."]}, "run_times": {"this_property": ["Our DFT code, r²SCAN single point with Bader charges (6 atoms, 300 k-points): 16 s on 4 vCPUs (AMD EPYC)."]}}